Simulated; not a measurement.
{"formula": "La2SF4", "space_group": "P4_2/mnm", "property": "dielectric response", "method": {"name": "r²SCAN perturbation theory, at 0 K", "program": "dft", "known_error": "In our tests against measurements, in r²SCAN, electronic permittivities of main-group and closed-shell compounds were typically 4% too high (65 crystals), and static ones under 20 were 4% off (85, mostly measured at room temperature)."}, "notes": ["The indices and the reflectance, at normal incidence, hold well below the gap and above the vibrations, and the polarisability is by Clausius and Mossotti's relation. A single permittivity is a mean over directions, and the single index and the reflectance follow from the mean electronic permittivity. The principal indices are listed lowest first, and the birefringence is their spread.", "Tensors have x along a and y in the plane of a and b, and a Born tensor is that of the atom at its site's listed position, with a row for each direction of the field.", "The listed frequencies are harmonic, at Γ and transverse, with each degenerate set given once. Stability away from Γ wasn't calculated.", "The remaining notes are on the crystal's structure and ground state.", "The gap of a halide in r²SCAN is typically 25 to 35% too narrow, by our tests."], "caution": "The crystal's structure or ground state is in some doubt; see the notes after the results.", "structure": {"cell": {"a": 7.479, "c": 3.999}, "sites": [["La", "4f", 0.2804, 0.2804, 0], ["S", "2a", 0, 0, 0], ["F", "8i", 0.1671, 0.5894, 0]], "relaxed_in": "r²SCAN", "starting_structure": "a calculated one from the Alexandria database"}, "values": {"static_permittivity": 14.7, "electronic_permittivity": 3.84, "ionic_permittivity": 10.9, "refractive_index": 1.96, "principal_refractive_indices": [1.957, 1.961, 1.961], "birefringence": 0.004, "reflectance_below_the_gap": 0.105, "electronic_polarisability_Å3_per_formula_unit": 13.0, "static_permittivity_tensor": [[15.0, 0, 0], [0, 15.0, 0], [0, 0, 14.3]], "electronic_permittivity_tensor": [[3.85, 0, 0], [0, 3.85, 0], [0, 0, 3.83]], "born_charges_e": [{"site": "La", "mean": 4.16, "tensor": [[4.09, 0.56, 0], [0.56, 4.09, 0], [0, 0, 4.3]]}, {"site": "S", "mean": -2.28, "tensor": [[-2.41, -0.04, 0], [-0.04, -2.41, 0], [0, 0, -2.04]]}, {"site": "F", "mean": -1.51, "tensor": [[-1.01, 0.3, 0], [0.27, -1.88, 0], [0, 0, -1.64]]}], "infrared_active_frequencies_cm-1": [133, 179, 190, 197, 219, 237, 280, 296, 359], "permittivity_that_each_adds": [1.19, 2.95, 2.66, 2.75, 0.05, 0.81, 0.03, 0.36, 0.09], "other_optical_frequencies_cm-1": [52, 94, 98, 108, 140, 179, 185, 201, 204, 214, 232, 249, 260, 267, 284, 294, 298, 319, 363, 388], "highest_polar_longitudinal_frequency_cm-1": 403}, "ground_state": {"method": "r²SCAN", "program": "dft", "energy_above_hull_meV_per_atom": 6, "magnetic_order": "none"}, "notes_on_the_results": {"notes": ["Of the 10.9 that the ions add to the mean permittivity, 2.95 comes from the vibration at 179 cm⁻¹ (kinetic energy 38% La, 35% F and 26% S), 2.75 from that at 197 cm⁻¹ (60% F, 26% S and 14% La) and 2.66 from that at 190 cm⁻¹ (65% S, 22% La and 14% F). The lowest vibration that adds 0.1 or more is at 133 cm⁻¹ (67% La and 32% F), and adds 1.19. The polar vibrations' mean frequency, weighted by what each adds and taken over inverse squares, is 183 cm⁻¹.", "The lowest optical vibration's kinetic energy is 92% La, and the highest one's 99% F.", "The structure's symmetry forbids piezoelectricity.", "The remaining notes are on the crystal's structure and ground state.", "Another structure of this formula, one from OQMD in space group R-3m, lies 6 meV per atom below the crystal."]}, "run_times": {"this_property": ["r²SCAN DFPT Γ-point phonons, permittivity and Born charges with their ground state (14 atoms, 54 k-points, further k-points of its own for the field's response): 30 s on 16 vCPUs (Intel Xeon)."]}}